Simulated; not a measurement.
{"formula": "Tl2NpBr6", "space_group": "P-31m", "property": "electric field gradients and quadrupole couplings", "method": {"name": "r²SCAN+rVV10", "program": "dft", "known_error": "In our tests on 74 crystals, none a known magnet or with a U, 83 quadrupole couplings lay typically 10% from the measured ones, but small ones can be far off, and in four salts with nearly degenerate d orbitals Fe's Mössbauer splittings were mostly 1.6 to 3 times too large."}, "notes": ["The gradients are for atoms at rest. Vzz is the tensor's principal value of largest size. A coupling is the size of eQVzz/h, for the isotope's tabulated quadrupole moment Q (Stone, IAEA, INDC(NDS)-0833, 2021).", "Spin–orbit coupling is left out, which can move the gradients at and beside Tl and Np. In our tests it moved some heavy elements' by next to nothing, and Bi's in Bi₂Se₃ by over half.", "We haven't compared a gradient at Tl with measurement, so the known error doesn't cover it.", "The gradients are those of the magnetic state, whose order, uneven filling of the orbitals or slight distortion can give a site a gradient or an asymmetry that the structure's symmetry forbids. Where it makes a site's atoms differ, the largest is given. An NQR line leaves out the hyperfine field of that order, which would split it.", "The remaining notes are on the crystal's structure and ground state.", "A partly filled 5f shell has several states in r²SCAN, and a calculation can end in one that is up to 0.1 eV per atom above the lowest, with another gap and another ranking of the magnetic orders.", "The ground state's moments on neptunium are the spins alone, without the orbital moments that spin–orbit coupling brings. The real moments on neptunium, and their order, may be quite different, or they may vanish.", "r²SCAN puts the filled 5f levels of neptunium too high and the empty ones too low, so the real gap may be much wider than r²SCAN's, as it was by 1.5 to 2 eV in our tests of three dioxides. The ground state leaves out spin–orbit coupling, which may narrow its gap.", "r²SCAN+rVV10 can choose the wrong magnetic order, or give one to a crystal that really has none."], "caution": "The crystal's structure or ground state is in some doubt; see the notes after the results.", "structure": {"cell": {"a": 7.977, "c": 6.314}, "sites": [["Tl", "2c", "1/3", "2/3", 0], ["Np", "1a", 0, 0, 0], ["Br", "6k", 0.2849, 0, 0.2511]], "relaxed_in": "r²SCAN+rVV10", "starting_structure": "a calculated one, made by putting other elements into a structure from the Materials Project or the Crystallography Open Database and relaxing it with the learned potential PET-OMat"}, "values": {"sites": {"Tl": {"Vzz_1e21_V_per_m2": 5.28, "asymmetry": 0.0}, "Np": {"Vzz_1e21_V_per_m2": null}, "Br": {"Vzz_1e21_V_per_m2": 8.28, "asymmetry": 0.15, "Vzz_axis": "towards a neighbouring Np", "isotope": "79Br", "quadrupole_coupling_size_MHz": 61.8, "highest_NQR_line_MHz": 31.0}}}, "ground_state": {"method": "r²SCAN+rVV10", "program": "dft", "energy_above_hull_meV_per_atom": 53, "magnetic_order": "ferromagnetic", "kind_of_order_is_decided_in_this_method": false}, "notes_on_the_results": {"notes": ["In 10²¹ V/m², Vzz comes out as +4.76 (asymmetry 0.00) at Np. That isn't given as a value, since the f shell may be partly filled, and this calculation can't be relied on for which of its orbitals are filled.", "Among the atoms of Br, Vzz lies along 3 different directions.", "By Löwdin's projections, Br's p orbital along the axis of Vzz holds 1.69 electrons, and the two across it 1.79 each on average. These counts move charge from anions to cations, so they compare only between sites with like neighbours, and to about 0.03 electron. In our tests an imbalance of under 0.2 electron followed the gradient poorly.", "The remaining notes are on the crystal's structure and ground state.", "The crystal lies 53 meV per atom above another structure of this formula, one from Alexandria in space group P2_1/c.", "The magnetic order is undecided, since the states that were compared may fill their orbitals differently."]}, "run_times": {"this_property": ["r²SCAN+rVV10 single point with electric field gradients (9 atoms, 150 k-points, spin-polarised): 26 s on 16 vCPUs (AMD EPYC).", "r²SCAN+rVV10 single point (9 atoms, 150 k-points, spin-polarised): 33 s on 16 vCPUs (Intel Xeon).", "Together these used 16 vCPU-minutes."]}}